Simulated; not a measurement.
{"formula": "TeSe2", "space_group": "P2", "property": "spin–orbit splittings at the band edges", "method": {"name": "r²SCAN with spin–orbit coupling", "program": "dft", "known_error": "In our tests on 11 semiconductors with no atom heavier than tellurium, r²SCAN's split-off energies were typically 5% under the measured ones (in Carrier and Wei, arXiv:cond-mat/0403409), while its gaps are usually too narrow, and its spin splittings have had only one test against measurement (Sakano et al., arXiv:1205.3005)."}, "notes": ["The bands, and so the gap, were made self-consistent with spin–orbit coupling, with no atom moved.", "Coordinates of k are in the reciprocal axes of the conventional cell.", "The remaining notes are on the crystal's structure and ground state.", "With spin–orbit coupling a gap in r²SCAN+rVV10 is usually too narrow, so it needn't be nearer the real one than the gap without."], "caution": "The crystal's structure or ground state is in some doubt; see the notes after the results.", "structure": {"cell": {"a": 5.321, "b": 4.374, "c": 7.537, "beta": 90.73}, "sites": [["Te", "2e", 0.3282, 0, 0.1357], ["Se", "1a", 0, 0.6249, 0], ["Se", "1b", 0, 0.1876, 0.5], ["Se", "2e", 0.334, 0.5198, 0.61]], "relaxed_in": "r²SCAN+rVV10", "starting_structure": "a calculated one from the Alexandria database"}, "values": {"r²SCAN_gap_without_the_coupling_eV": 0.5, "r²SCAN_gap_with_the_coupling_eV": 0.38, "valence_top_at": "near k = (0.39, 0.5, −0.23)", "conduction_bottom_at": "near k = (0.49, 0.33, 0)", "valence_spin_splitting_meV": 160, "conduction_spin_splitting_meV": 20}, "ground_state": {"method": "r²SCAN+rVV10", "program": "dft", "energy_above_hull_meV_per_atom": 30, "magnetic_order": "none"}, "notes_on_the_results": {"notes": ["Without the coupling, neither edge is a threefold level that lies clear of the other bands, so no split-off energy is given.", "Spins at the valence edge: the band's two branches lie 164 meV apart, with their spins roughly along [1 0 0]. The edge is a valley away from the k-points at which time reversal makes them meet, so it has no linear coefficient. Of such points the band comes nearest to the edge at the zone-boundary point k = (0.5, 0.5, −0.5), 151 meV lower, near which its branches part by 2αk, with α of 1.66 eV Å roughly along [1 0 0] and next to nothing across it.", "Spins at the conduction edge: the band's two branches lie 20 meV apart, with their spins roughly along [3 −3 −2]. The edge is a valley away from the k-points at which time reversal makes them meet, so it has no linear coefficient. Of such points the band comes nearest to the edge at the zone-boundary point k = (0.5, 0, 0), 235 meV higher, near which its branches part by 2αk, with α of 0.43 eV Å along [1 0 1] and 0.07 across it.", "The remaining notes are on the crystal's structure and ground state.", "The crystal's relaxation moved far from the starting structure.", "The crystal's relaxation began in space group P1 with 6 atoms in the primitive cell, and ended within 0.03 Å of the higher symmetry of space group P2.", "The crystal lies 30 meV per atom above another structure of this formula, one from the Materials Project in space group C2.", "In r²SCAN+rVV10, a gap as narrow as this crystal's is often half the real one, or less."]}, "run_times": {"this_property": ["r²SCAN single point, 2 runs (6 atoms): 8 s (60 k-points) and 16 s (224 k-points) on 4 vCPUs (AMD EPYC).", "r²SCAN single point with band energies (6 atoms, 120 k-points, bands at 336 k-points): 13 s on 16 vCPUs (AMD EPYC).", "r²SCAN single point with band energies, 3 runs (6 atoms, 120 k-points): from 11 s (bands at 15 k-points) to 17 s (bands at 99 k-points) on 4 vCPUs (AMD EPYC), summing to 44 s.", "r²SCAN+SOC single point with band energies (6 atoms, 80 k-points, with a search for the band edges over many further k-points): 37 s on 16 vCPUs (AMD EPYC).", "Together these used 18 vCPU-minutes."]}}